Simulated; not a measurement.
{"formula": "FeS6F2", "space_group": "P-1", "property": "surface energy and band edges", "of": {"face": "(0 1 1)", "termination": "S, with S at 0.25 Å and F at 0.56 Å beneath it as cut"}, "method": {"name": "r²SCAN+rVV10 on a slab, with HSE06 for the band edges that are marked so", "program": "dft", "known_error": "Magnets with a gap are untested, and on ten faces of other crystals ionisation energies were on average 0.8 eV too low in r²SCAN and 0.4 eV off in HSE06, and up to 1.7 and 1.1 too low."}, "notes": ["The slab was started in the crystal's magnetic order, and no other was tried at the face.", "Layers, chains or molecules can stay where the learned potential left them, with forces under the limit, so the outer atoms' moves are unsure.", "The moments are sizes, for each element's outermost atoms, however deep those lie. Each is within a sphere whose radius is about 0.4 of its atom's shortest bond, so a change in that bond at the face changes the value by that alone.", "The cut breaks no bond between nearest neighbours.", "The slab's atoms weren't shaken in DFT, so any distortion that orders the orbitals at the face may have been missed. In our tests with a U on six faces whose ions have a choice of orbitals, shaking lowered two surface energies, by 12 and 23%.", "The slab is bare and stoichiometric. A learned potential (PET-OMat) chose its cut and starting positions, from which r²SCAN+rVV10 relaxed it, with its middle held. A reconstruction may have been missed.", "The remaining notes are on the crystal's structure and ground state.", "Without a U, the gap in r²SCAN+rVV10 of a compound with moments on an open d shell can be several times too narrow.", "r²SCAN+rVV10 can choose the wrong magnetic order, or give one to a crystal that really has none."], "caution": "Some of these results are doubtful; see the notes after them.", "structure": {"cell": {"a": 3.668, "b": 6.701, "c": 6.993, "alpha": 77.53, "beta": 84.22, "gamma": 84.1}, "sites": [["Fe", "1a", 0, 0, 0], ["S", "2i", 0.0547, 0.757, 0.5738], ["S", "2i", 0.1414, 0.2638, 0.693], ["S", "2i", 0.1706, 0.4828, 0.2332], ["F", "2i", 0.4309, 0.8471, 0.9284]], "relaxed_in": "r²SCAN+rVV10", "starting_structure": "a calculated one from the Alexandria database", "slab": {"atoms": 54, "thickness_A": 15.9, "surface_cell": {"a": 7.34, "b": 8.58, "gamma": 89.9}}}, "values": {"surface_energy_J_per_m2": 0.17, "ionisation_energy_eV": 5.0, "electron_affinity_eV": 3.77, "ionisation_energy_hse06_eV": 5.74, "electron_affinity_hse06_eV": 3.32, "gap_at_face_eV": 1.23, "tensile_surface_stress_averaged_over_directions_N_per_m": 0.0, "outer_atoms_move_out_from_slab_middle_A": {"S": -0.01}, "moment_within_spheres_of_topmost_atoms_μB": {"Fe": 3.22}, "their_moment_within_spheres_in_the_crystal_μB": {"Fe": 3.24}}, "ground_state": {"method": "r²SCAN+rVV10", "program": "dft", "energy_above_hull_meV_per_atom": 212, "magnetic_order": "antiferromagnetic"}, "notes_on_the_results": {"notes": ["The surface stress isn't converged with thickness: a thinner slab gives 0.2 N/m."]}, "run_times": {"this_property": ["The learned potential PET-OMat, first guess at the structure, which DFT may not use (18 atoms): 20 s on 4 vCPUs (AMD EPYC).", "The learned potential PET-OMat, screening and relaxations of candidate slabs, 4 runs (at most 96 atoms): from 99 s (1 face) to 9.1 min (16 faces) on 16 vCPUs (AMD EPYC), summing to 16 min.", "r²SCAN+rVV10 relaxation in a fixed cell, 6 runs (spin-polarised, cell with vacuum): from 17 s (36 atoms, 6 k-points, 5 steps) to 2.7 min (72 atoms, 6 k-points, 16 steps) on 16 vCPUs, summing to 7.7 min.", "r²SCAN+rVV10 single point, 13 runs (spin-polarised): from 6 s (18 atoms, 36 k-points) to 2.2 min (54 atoms, 9 k-points, cell with vacuum) on 16 vCPUs, summing to 7.6 min.", "r²SCAN+rVV10 single point with band energies, 4 runs (spin-polarised): from 4 s (18 atoms, 3×3×3 k-mesh, bands at 1 k-point) to 2.2 min (108 atoms, 6 k-points, bands at 17 k-points, cell with vacuum) on 16 vCPUs (AMD EPYC), summing to 4.3 min.", "HSE06 single point with band energies (18 atoms, 3×3×3 k-mesh, bands at 3 k-points, spin-polarised): 23 s on 16 vCPUs (AMD EPYC).", "HSE06 single point, 3 runs (spin-polarised, cell with vacuum): from 49 s to 2.2 min (both of those: 36 atoms, 4 k-points) on 16 vCPUs, summing to 5.0 min.", "Together these used 11 vCPU-hours.", "These runs were for 3 cuts of its faces together."]}}